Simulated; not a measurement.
{"formula": "Y2GaSi2", "space_group": "Immm", "property": "electric field gradients and quadrupole couplings", "method": {"name": "r²SCAN", "program": "dft", "known_error": "In our tests on 74 crystals, 83 quadrupole couplings of various elements lay typically 10% from the measured ones, and within 25% four times in five, though small ones can be far off."}, "notes": ["The gradients are for atoms at rest. Vzz is the tensor's principal value of largest size. A coupling is the size of eQVzz/h, for the isotope's tabulated quadrupole moment Q (Stone, IAEA, INDC(NDS)-0833, 2021)."], "caution": "Some of these results are doubtful; see the notes after them.", "values": {"sites": {"Y": {"Vzz_1e21_V_per_m2": 1.78, "asymmetry": 1.0}, "Ga": {"Vzz_1e21_V_per_m2": -6.53, "asymmetry": 0.61, "Vzz_axis": "along c", "isotope": "69Ga", "quadrupole_coupling_size_MHz": 27.0, "highest_NQR_line_MHz": 14.3}, "Si": {"Vzz_1e21_V_per_m2": -4.09, "asymmetry": 0.68}}}, "structure": {"cell": {"a": 4.04, "b": 5.882, "c": 8.617}, "sites": [["Y", "4i", 0, 0, 0.2842], ["Ga", "2b", 0, 0.5, 0.5], ["Si", "4g", 0, 0.2965, 0]], "relaxed_in": "r²SCAN", "starting_structure": "a calculated one from the Alexandria database"}, "ground_state": {"method": "r²SCAN", "program": "dft", "energy_above_hull_meV_per_atom": 49, "magnetic_order": "none"}, "notes_on_the_results": {"notes": ["By Löwdin's projections, Ga's p orbital along the axis of Vzz holds 0.96 electrons, and the two across it 0.68 each on average. These counts move charge from anions to cations, so they compare only between sites with like neighbours, and to about 0.03 electron. In our tests such counts followed large changes of a gradient, but not always those of about 10%.", "At Y and Si, a coarser mesh of k-points may change the gradient by up to a quarter, or by 0.04 × 10²¹ V/m² where it is small.", "Where the asymmetry is near 1, Vzz's sign and axis say little."]}, "run_times": {"this_property": ["r²SCAN single point with electric field gradients (5 atoms, 4,000 k-points): 10 s on 16 vCPUs (AMD EPYC).", "r²SCAN single point with electric field gradients (5 atoms, 1,944 k-points): 19 s on 4 vCPUs (AMD EPYC).", "r²SCAN single point (5 atoms, 864 k-points): 14 s on 4 vCPUs (AMD EPYC).", "Together these used 4.9 vCPU-minutes."]}}